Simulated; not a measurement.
{"formula": "Ba3As2S8", "space_group": "R-3m", "property": "orbital make-up of the electronic states", "method": {"name": "r²SCAN+rVV10, with Löwdin's projections of the states", "program": "our DFT code", "known_error": "In our tests on 61 crystals, our DFT code and VASP agreed within 0.05 eV on a centre and 1 point on a share nine times in ten, but another choice of orbitals often changes a share by 10 to 60% of itself, and typically moves a centre by 0.1 eV, or by 0.3 for an early metal's d and 0.7 for a metal's p."}, "notes": ["Our DFT code projects the states on free atoms' orbitals, made orthogonal by Löwdin's method, and our own script averages over energy, so counts and shares are approximate.", "A shell's centre is the mean energy of the middle 80% of its filled states, over all its element's atoms, and its marks are the means around their 10% and 90% points. Its count includes its share of the bonds, so a formally empty shell has one too.", "Energies are from the valence-band top, and states are counted down to −17 eV. A shell may have gaps between its marks, so its centre is a mean and needn't be a level. Weight in a distant band can pull a mark far out, and the centre too.", "The shares of the highest filled and the lowest empty state are means over any states that are degenerate with them. Those within 0.3 eV can differ, since a flatter band nearby can outweigh that state.", "The rest of the states lies in shells that aren't named, such as most elements' outer s, or in no orbital, as between the atoms. Most metals' empty p shells aren't projected on, so their neighbours' counts and shares take in part of that weight.", "The empty d shell of Ba is projected on for the shares, and not for the counts.", "The d shell of Ba is wide enough to take in part of the neighbours' states, so its weight in the filled states can be too high.", "These states are calculated without spin–orbit coupling, which would split Ba 5p.", "The remaining notes are on the crystal's structure and ground state.", "The gap in r²SCAN+rVV10 is typically 20 to 30% too narrow, by our tests."], "values": {"filled_shells": {"Ba 5p": {"electrons_per_atom": 6.0, "centre_eV": -12.22, "lower_mark_eV": -12.9, "upper_mark_eV": -11.6}, "As 4s": {"electrons_per_atom": 1.4, "centre_eV": -13.12, "lower_mark_eV": -15.4, "upper_mark_eV": -8.0}, "As 4p": {"electrons_per_atom": 2.7, "centre_eV": null, "lower_mark_eV": null, "upper_mark_eV": -3.9}, "S 3p": {"electrons_per_atom": 4.9, "centre_eV": -1.9, "lower_mark_eV": -5.3, "upper_mark_eV": -0.4}}, "shares_within_0.3_eV_of_the_valence_band_top_percent": {"S 3p": 96, "Ba 5d": 3, "the rest": 1}, "shares_within_0.3_eV_of_the_conduction_band_bottom_percent": {"S 3p": 44, "As 4s": 26, "Ba 5d": 15, "As 4p": 2, "the rest": 13}, "shares_of_the_highest_filled_state_percent": {"S 3p": 99, "the rest": 1}, "shares_of_the_lowest_empty_state_percent": {"S 3p": 40, "As 4s": 26, "Ba 5d": 20, "As 4p": 2, "the rest": 11}}, "structure": {"cell": {"a": 6.718, "c": 26.252}, "sites": [["Ba", "3a", 0, 0, 0], ["Ba", "6c", 0, 0, 0.2119], ["As", "6c", 0, 0, 0.4095], ["S", "6c", 0, 0, 0.3278], ["S", "18h", 0.1578, 0.8422, 0.1028]], "relaxed_in": "r²SCAN+rVV10", "starting_structure": "a calculated one from the Open Quantum Materials Database"}, "ground_state": {"method": "r²SCAN+rVV10", "program": "our DFT code", "energy_above_hull_meV_per_atom": 42, "magnetic_order": "none"}, "notes_on_the_results": {"notes": ["Part of As 4p lies far down, among the s bands, which pull its lower mark down to −12.7 eV, and can pull its centre too, which comes out at −6.91 eV, so neither is given as a value.", "The highest energy at which Ba 5p holds most of the states is −11.35 eV, and the next band begins 2.35 eV above that.", "The remaining notes are on the crystal's structure and ground state.", "The crystal lies 42 meV per atom above another structure of this formula, one built by analogy with a form of Ba₃P₂S₈, in space group P2_1/c."]}, "run_times": {"this_property": ["Our DFT code, r²SCAN+rVV10 single point with density of states, 2 runs (13 atoms, 5×5×5 k-mesh, 10×10×10 k-mesh for the density of states): 16 to 30 s each on 16 vCPUs.", "Of these, the runs added for the analysis of the shells (methods run: r²SCAN+rVV10) used 8.0 vCPU-minutes.", "Of these, the runs added for the analysis of the band edges (methods run: r²SCAN+rVV10) used 4.3 vCPU-minutes.", "A calculation may also rest on runs that weren't added for it."]}}